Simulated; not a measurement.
{"formula": "La3BeAlS7", "space_group": "P6_3", "property": "point defect", "of": {"defect": "Be on Al's site"}, "method": {"name": "HSE06 supercell at one k-point, with the atoms held where r²SCAN left them after a search in PBEsol, and corrected for its size", "program": "VASP 6.6.1, with our DFT code for the band gap and the permittivities, and pydefect 0.10.1 for the correction", "known_error": "This sort of defect wasn't checked systematically, but donors' levels deeper than 0.1 eV were 0.3 eV from measured ones on average, and anion vacancies' 0.5 eV; it binds localised holes less deeply than our study in r²SCAN, by up to 2 eV in the widest gaps."}, "notes": ["Charges from +1 to −1 were calculated, in a supercell of 48 atoms whose images lie 10.2 Å apart. There, at one mean-value k-point, away from Γ, VASP relaxed nine defect structures with PBEsol, and then, with r²SCAN, the best at each charge that the defect held. A relaxation stops, often at its first step in the second functional, once it is predicted to gain under 4 meV more in the first or 8 meV in the second, and that gain is counted. One that runs out of steps may have up to 50 meV left. The size correction (after Kumagai and Oba) uses a static permittivity of 16.6 to 19.7 by axis.", "This Be has no valence electron left to give once the defect's charge is −1, so at +1 the further holes are on the host's atoms. Only the nearest neighbours are listed, so longer bonds may be left out.", "The remaining notes are on the crystal's structure and ground state.", "The gap in r²SCAN is typically 20 to 30% too narrow, by our tests."], "caution": "Some of these results are doubtful; see the notes after them.", "values": {"host_band_gap_eV": 3.01, "stable_charges": [1, -1], "transition_levels": [{"charges": "+1/-1", "above_valence_band_eV": 0.3, "below_conduction_band_eV": 2.71}]}, "structure": {"cell": {"a": 10.198, "c": 5.989}, "sites": [["La", "6c", 0.1411, 0.3916, 0], ["Be", "2b", "1/3", "2/3", 0.4126], ["Al", "2a", 0, 0, 0.2956], ["S", "2b", "1/3", "2/3", 0.7633], ["S", "6c", 0.0785, 0.2153, 0.5527], ["S", "6c", 0.1125, 0.5925, 0.2845]], "relaxed_in": "r²SCAN", "starting_structure": "a calculated one from the Materials Project"}, "ground_state": {"method": "r²SCAN", "program": "our DFT code", "energy_above_hull_meV_per_atom": 66, "magnetic_order": "none"}, "notes_on_the_results": {"notes": ["VASP then ran HSE06 on three of the defect's structures and on the perfect cell, with the atoms held. Those are the states that were stable in r²SCAN or might become so, and the hybrid hasn't tested any other charge. The valence-band top is the perfect cell's highest level, moved by r²SCAN's step from its k-point to the true top, and the gap of 3.0 eV is HSE06's by our DFT code.", "As the Fermi level rises through the gap, the defect's charge goes from +1 to −1. (+1/−1) lies 0.30 eV above the valence-band top and 2.71 eV below the conduction-band bottom. It takes more than one electron at once (negative U), and there the charge 0 lies 0.21 eV higher.", "Counting from the valence-band top, the study from r²SCAN's energies, in the same gap, has (+1/0) at 0.12 eV; (0/−1) at 0.25 eV. That study's energy at a charge of 0 isn't plain r²SCAN's, whose self-interaction tends to spread a carrier. The trapped hole's energy is taken from its orbital, as calculated in the same structure without that carrier.", "At a charge of −1, it has 3 S at 2.12 to 2.18 Å and 1 Al at 2.57 Å, where Al had 6 S at 2.41 to 2.46 Å (of which 3 S are now 2.78 to 3.02 Å away), and lies 0.5 Å off the site. At a charge of +1, it has 4 S at 2.09 to 2.13 Å, where Al had 6 S at 2.41 to 2.46 Å (of which 2 S are now 3.16 to 3.30 Å away), and lies 0.8 Å off the site, and one S atom has moved 1.4 Å towards the defect's site, and two S have formed a bond of 2.11 Å.", "Much of the conduction-band bottom lies on La, whose 4f levels r²SCAN misplaces, so the defect's levels are less sure than usual.", "HSE06 often makes so wide a gap too narrow, by a few tenths of an eV or, in the widest, by over 2 eV, so levels may lie further from one edge or both than is given, and one just inside the true gap may be missed.", "The remaining notes are on the crystal's structure and ground state.", "The crystal lies 66 meV per atom above another structure of this formula, one from the Materials Project in space group P6_3 too but with its atoms arranged differently."]}, "run_times": {"this_property": ["Our DFT code, r²SCAN single point (24 atoms, 36 k-points): 31 s on 4 vCPUs (Intel Xeon).", "Our DFT code, HSE06 single point with band energies (24 atoms, 36 k-points, bands at 2 k-points): 1.7 min on 32 vCPUs (AMD EPYC).", "Our DFT code, r²SCAN single point with band energies (24 atoms, 45 k-points, bands at 4 k-points): 39 s on 4 vCPUs (Intel Xeon).", "Our DFT code, r²SCAN DFPT Γ-point phonons, permittivity and Born charges with their ground state (24 atoms, 45 k-points, further k-points of its own for the field's response): 2.8 min on 16 vCPUs (Intel Xeon).", "pydefect, finite-size charge corrections, 19 runs: 1 to 3 s each on 4 vCPUs, summing to 39 s.", "Its runs, timed or not, include those on the perfect crystal, and the semilocal search for the defect's structures."]}}